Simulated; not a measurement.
{"material": "amorphous Si₃₇Al₃₅La₂₈ oxide", "nominal_atomic_percent": {"Al": 13.04, "La": 10.43, "O": 62.76, "Si": 13.78}, "how_its_cells_were_made": "The learned potential PET-MAD-S 1.6 cooled 6 melts of about 102 atoms (starting temperature 3900 to 4400 K) at 85 to 96 K/ps, with its pressure corrected to DFT's, to 45% of their starting temperature, and then to 300 K in a few ps. VASP, in r²SCAN+rVV10 without spin, then relaxed each glass's atoms and volume at 0 K. Springs kept the hot anions from pairing. So fast a quench leaves more disorder than a real glass has, and the composition may really crystallise or unmix.", "cell": "Number 2 of 6. One cell's values scatter about the glass's.", "atoms_in_the_cell": {"Al": 14, "La": 10, "O": 64, "Si": 14}, "structure": {"method": "A learned potential's quench, last relaxed in r²SCAN+rVV10 by our DFT code.", "cubic_cell_side_angstrom": 11.02, "positions_angstrom": {"Al": [[9.12, 9.84, 9.32], [10.2, 4.68, 0.52], [10.1, 2.77, 3.72], [0.86, 4.36, 8.54], [0.81, 5.12, 3.23], [0.87, 9.99, 8.45], [9.22, 1.78, 1.0], [1.9, 1.47, 7.56], [3.09, 8.34, 6.37], [2.96, 8.33, 9.14], [10.52, 2.44, 9.65], [10.01, 0.95, 6.67], [10.34, 7.54, 1.99], [9.71, 7.88, 7.06]], "La": [[4.73, 5.57, 3.47], [7.13, 1.64, 8.61], [4.71, 2.35, 0.46], [8.43, 6.32, 4.74], [8.63, 10.2, 3.22], [6.66, 7.61, 7.87], [4.95, 0.7, 5.21], [4.22, 9.28, 1.6], [7.58, 7.2, 0.58], [1.54, 0.26, 3.25]], "O": [[3.8, 7.14, 7.58], [2.2, 0.27, 9.05], [2.02, 2.7, 6.25], [6.09, 3.43, 2.02], [5.03, 4.9, 8.15], [8.97, 1.92, 10.25], [6.32, 7.36, 5.36], [6.51, 10.7, 7.02], [10.27, 4.56, 3.81], [10.98, 4.65, 7.07], [0.54, 6.94, 3.17], [6.47, 9.9, 4.27], [4.71, 7.99, 3.47], [10.63, 4.3, 9.87], [9.79, 1.29, 2.71], [1.06, 2.59, 8.75], [3.45, 7.34, 10.49], [0.22, 9.45, 3.96], [10.68, 10.61, 10.09], [9.65, 2.42, 7.79], [2.59, 2.41, 1.16], [10.62, 7.44, 5.61], [6.71, 2.2, 6.07], [2.34, 5.2, 8.53], [3.66, 10.78, 3.32], [10.41, 8.96, 8.21], [2.16, 7.85, 5.01], [7.79, 0.77, 1.39], [0.7, 4.5, 1.48], [7.55, 10.73, 10.05], [4.49, 9.2, 5.81], [7.02, 9.33, 1.33], [8.84, 0.27, 5.45], [8.85, 3.61, 1.35], [2.17, 4.64, 4.15], [8.91, 10.98, 7.85], [0.56, 0.31, 7.13], [4.8, 1.22, 9.3], [5.36, 0.09, 0.67], [8.56, 6.58, 7.19], [6.38, 4.69, 4.92], [10.36, 2.38, 5.47], [7.48, 5.54, 2.57], [4.01, 2.82, 4.51], [6.37, 3.41, 9.93], [3.54, 4.93, 6.11], [1.76, 10.34, 1.13], [3.08, 5.81, 1.76], [9.84, 6.31, 0.86], [0.0, 2.24, 0.5], [10.58, 8.97, 1.04], [8.39, 8.88, 6.3], [8.06, 3.1, 3.78], [8.93, 7.9, 2.95], [4.41, 4.85, 10.7], [1.45, 8.91, 9.98], [2.08, 8.94, 7.63], [5.3, 6.88, 1.17], [0.83, 2.56, 3.06], [3.54, 0.63, 7.11], [4.25, 9.59, 9.07], [8.16, 8.36, 9.51], [8.53, 4.11, 6.11], [6.61, 6.1, 9.76]], "Si": [[1.14, 2.9, 1.5], [7.55, 3.95, 2.38], [7.99, 10.41, 6.55], [9.96, 3.54, 6.6], [3.97, 6.22, 0.5], [0.65, 9.73, 0.12], [5.68, 4.82, 9.64], [0.65, 7.99, 4.52], [3.81, 0.1, 8.68], [3.61, 5.5, 7.6], [7.27, 3.44, 5.27], [5.55, 8.62, 4.7], [6.93, 10.73, 0.51], [2.86, 3.65, 5.26]]}}, "density": {"method": "The volume that VASP's r²SCAN+rVV10 gave after the learned potential's quench.", "known_error": "It was 4% from the measured density (root mean square) in 45 oxide glasses and dense films.", "g_per_cm3": 3.95}, "thermal_conductivity": {"method": "Calculated by the harmonic theory of Allen and Feldman, in r²SCAN+rVV10 without spin, by our plane-wave PAW DFT code. That relaxed the cell's atoms again at its volume, to 0.003 eV/Å, and found its force constants by perturbation theory, at 500 eV and Γ. They were interpolated to 4×4×4 wavevectors, with the long-ranged forces of the Born charges. A mode's diffusivity sums its couplings to the others by the heat flux, and we gave that sum's delta function a Gaussian's standard deviation of 1.3 meV, which is four spacings of the lower half of the modes. The modes have Bose–Einstein statistics, and the structure is frozen at every temperature. Anharmonicity, the long free paths of sound waves, any electrons' heat and a film's interfaces are left out.", "known_error": "It usually reads low, and it failed its check on films. For about 55 bulk oxide glasses at room temperature, it gave a median 0.8 of the measured value, and 0.65 to 1.1 for eight in ten. About a quarter of those were measured as diffusivities, which we multiplied by our own heat capacities. For 19 oxide and nitride films the median was 0.8 too, but that range was 0.5 to 1.6, and it predicted the changes between one laboratory's films no better than assuming none. In–Zn and In–Ga–Zn oxides read 0.45 to 0.75, and no oxide of Hf or Zr could be checked. Other temperatures are nearly unchecked, and the cold values can be much lower still, as Si₃N₄'s was at 100 K.", "at_300_k_w_per_m_k": 0.76, "along_x_y_and_z_at_300_k_w_per_m_k": [0.67, 0.785, 0.824], "by_temperature_w_per_m_k": {"100 K": 0.368, "150 K": 0.518, "200 K": 0.626, "250 K": 0.703, "300 K": 0.76, "400 K": 0.834, "500 K": 0.878, "600 K": 0.906}}, "dielectric_response": {"method": "Perturbation theory in r²SCAN+rVV10 by our DFT code, on a shifted 2×2×2 mesh, with the ions' part from the harmonic modes at Γ. One soft mode can dominate that part in a cell.", "known_error": "These weren't themselves checked against measurements. In 356 oxide cells both constants were a median 2% above those of a method in VASP, whose static constant erred by about 25% against measured oxides. That one was 1.6 to 1.8 times too high for five of nine films with much La or Zr, and only 0.4 to 0.6 of the four highest measured constants, those of Nb₂O₅, SrTa₂O₆, LaLuO₃ and a bismuth borate.", "electronic_dielectric_constant": 3.0, "static_dielectric_constant": 10.9, "mean_born_charges_e": {"Al": 2.84, "La": 3.96, "O": -1.92, "Si": 3.13}}, "run_times": ["r²SCAN+rVV10 relaxation, perturbation theory with a field and Allen–Feldman sums in our DFT code (102 atoms): 455 s on 16 vCPUs (AMD EPYC)."]}